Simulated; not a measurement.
{"formula": "TeO2", "space_group": "P4_12_12", "property": "relaxed structure and ground state", "method": {"name": "vdW-DF2", "program": "VASP 6.6.1", "in_general": "The crystal is relaxed with density functional theory in VASP, a plane-wave PAW code, using vdW-DF2, a nonlocal van der Waals functional, with spin. DFT starts from a learned potential's guess (PET-MAD or PET-OMat) where that lies near the starting structure, and from the starting structure too where the guess goes far. A few collinear magnetic orders are tried wherever a moment survives, and the relaxation keeps the starting symmetry unless such an order lowers it. All this is at 0 K, for perfectly ordered crystals, without zero-point energy, spin–orbit coupling or a Hubbard U. VASP gives the energies, forces and stresses, and our own optimiser moves the atoms and the cell, with the stress corrected for the finite cutoff."}, "structure": {"cell": {"a": 5.066, "c": 7.74}, "sites": [["Te", "4a", 0.032, 0.032, 0], ["O", "8b", 0.1444, 0.2514, 0.1906]], "relaxed_in": "vdW-DF2", "starting_structure": "a measured one from the Crystallography Open Database", "before_relaxation": {"space_group": "P4_12_12", "cell": {"a": 4.808, "c": 7.612}, "sites": [["Te", "4a", 0.0268, 0.0268, 0], ["O", "8b", 0.1386, 0.2576, 0.1862]]}}, "values": {"volume_Å3_per_atom": 16.55, "density_g_per_cm3": 5.34, "formation_energy_eV_per_atom": -1.127, "band_gap_eV": 2.77, "least_direct_gap_eV": 2.84, "magnetic_order": "none"}, "measured": ["Measured at an unlisted temperature: a = 4.808 Å and c = 7.612 Å (Journal of Physics C 21, 4611, 1988; COD 1530871). The relaxed volume is 12.9% larger. In the measured cell, the relaxed fractional coordinates put every atom within 0.06 Å of its measured place."], "notes_on_the_results": {"notes": ["Relaxed TeO₂: space group P4_12_12, 12 atoms in the primitive cell, 16.55 Å³ per atom, 5.34 g/cm³", "Neighbours: Te has 4 O (2 at 1.93 and 2 at 2.22 Å, the nearest two 104° apart). O has 2 Te at 1.93 and 2.22 Å (138° apart).", "Formation energy: −1.127 eV per atom, from trigonal Te (space group P3_121) and O₂ molecules.", "Magnetism: no moments survive from a start with parallel spins.", "Band gap (vdW-DF2): 2.77 eV, indirect, from a point near k = (0.29, 0, 0.18) to a point near k = (0.25, 0.25, 0). The least direct gap is 2.84 eV, at a point near k = (0.23, 0.23, 0). Here k is in the reciprocal axes of the conventional cell."]}, "run_times": {"this_calculation": ["VASP, vdW-DF2 single point, 2 runs (12 atoms): 33 s (36 k-points, spin-polarised, light settings) and 33 s (100 k-points) on 16 vCPUs (AMD EPYC).", "The learned potential PET-OMat, finite-difference Hessian to precondition DFT's relaxation (12 atoms): 8 s on 4 vCPUs (AMD EPYC).", "VASP, vdW-DF2 relaxation (12 atoms, 36 k-points, 5 steps): 51 s on 16 vCPUs (AMD EPYC).", "VASP, vdW-DF2 single point with band energies (12 atoms, 75 k-points, bands at 71 k-points): 2.4 min on 16 vCPUs (Intel Xeon).", "Together these used 70 vCPU-minutes."]}}